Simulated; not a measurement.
{"formula": "K2Si2O5", "space_group": "Cc", "property": "a calculation that gave no result", "of": "relaxed structure and ground state", "method": {"name": "r²SCAN", "program": "ABINIT 10.8.3", "in_general": "The crystal is relaxed with density functional theory in ABINIT, a plane-wave PAW code, using r²SCAN, a meta-GGA functional, with spin. DFT starts from a learned potential's guess (PET-MAD or PET-OMat) where that lies near the starting structure, and from the starting structure too where the guess goes far. A few collinear magnetic orders are tried wherever a moment survives, and the relaxation keeps the starting symmetry unless such an order lowers it. All this is at 0 K, for perfectly ordered crystals, without zero-point energy, spin–orbit coupling, a Hubbard U or long-range dispersion forces. ABINIT's PAW files are the JTH set, which was made with PBE."}, "notes": ["Its times may leave out other runs that it had begun."], "structure": {"relaxed_in": null, "starting_structure": "a measured one from the Crystallography Open Database", "before_relaxation": {"space_group": "Cc", "cell": {"a": 16.322, "b": 11.243, "c": 9.919, "beta": 115.97}, "sites": [["K", "4a", 0, 0.0149, 0], ["K", "4a", 0.0161, 0.2396, 0.7638], ["K", "4a", 0.0547, 0.4792, 0.95], ["K", "4a", 0.1553, 0.2254, 0.6055], ["K", "4a", 0.3037, 0.2333, 0.0013], ["K", "4a", 0.3578, 0.2432, 0.4129], ["Si", "4a", 0.1009, 0.27, 0.2184], ["Si", "4a", 0.1951, 0.0246, 0.3571], ["Si", "4a", 0.2157, 0.486, 0.8062], ["Si", "4a", 0.3231, 0.0186, 0.7031], ["Si", "4a", 0.3374, 0.4822, 0.6475], ["Si", "4a", 0.4413, 0.2522, 0.8048], ["O", "4a", 0.0373, 0.2969, 0.3052], ["O", "4a", 0.0428, 0.2431, 0.0485], ["O", "4a", 0.1147, 0.0592, 0.7687], ["O", "4a", 0.1551, 0.384, 0.8209], ["O", "4a", 0.1637, 0.3885, 0.2445], ["O", "4a", 0.1739, 0.1672, 0.3204], ["O", "4a", 0.2318, 0.0157, 0.5409], ["O", "4a", 0.2513, 0.4411, 0.6821], ["O", "4a", 0.2847, 0.0087, 0.8315], ["O", "4a", 0.3049, 0.4824, 0.4651], ["O", "4a", 0.3608, 0.1557, 0.713], ["O", "4a", 0.3781, 0.3965, 0.2247], ["O", "4a", 0.3949, 0.0816, 0.2278], ["O", "4a", 0.411, 0.3718, 0.6987], ["O", "4a", 0.4587, 0.2742, 0.9705]]}}, "notes_on_the_results": {"notes": ["Our own script stopped ABINIT's run of band energies, because its log had been silent for 30 minutes. But ABINIT logs only the first k-point of such a run, so it was probably still working. That is listed as an error, though the stop was ours."]}, "run_times": {"this_calculation": ["The learned potential PET-MAD, first guess at the structure, which DFT may not use (54 atoms): 21 s on 4 vCPUs (AMD EPYC).", "ABINIT, r²SCAN single point, 2 runs (54 atoms): 19 min (9 k-points, spin-polarised, light settings) and 24 min (24 k-points) on 16 vCPUs (Intel Xeon).", "The learned potential PET-OMat, finite-difference Hessian to precondition DFT's relaxation (54 atoms): 22 s on 4 vCPUs (Intel Xeon).", "ABINIT, r²SCAN relaxation (54 atoms, 9 k-points, 5 steps): 54 min on 16 vCPUs (Intel Xeon).", "ABINIT, r²SCAN single point with band energies, unfinished, 2 runs (54 atoms): 49 min (24 k-points) and 55 min (12 k-points) on 16 vCPUs (AMD EPYC).", "Together these used 54 vCPU-hours."]}}